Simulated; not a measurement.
{"formula": "Zn2Fe7O12", "space_group": "I4_1/amd", "property": "dielectric response", "method": {"name": "PBEsol+U (U = 3.5 eV on Fe) perturbation theory, at 0 K", "program": "dft", "known_error": "In our tests of PBEsol on magnetic insulators, nearly all with a U, the electronic permittivity was typically 17% above the measured one (17 crystals, whose mean errors ran from 5 to 40%), and the static one typically 15% off, mostly too high, and at worst by about 43% (19, many measured at room temperature)."}, "notes": ["The remaining notes are on the crystal's structure and ground state.", "In our tests on oxides, the gap in r²SCAN with a U missed measured ones by 0.5 eV on average, and was about as often too wide as too narrow.", "r²SCAN+U can choose the wrong magnetic order, or give one to a crystal that really has none."], "structure": {"origin_choice": 2, "cell": {"a": 5.968, "c": 25.561}, "sites": [["Zn", "8e", 0, 0.25, 0.2082], ["Fe", "4a", 0, 0.75, 0.125], ["Fe", "8c", 0, 0, 0], ["Fe", "16h", 0, 0.0003, 0.333], ["O", "16h", 0, 0.0184, 0.4129], ["O", "16h", 0, 0.0183, 0.7467], ["O", "16h", 0, 0.0199, 0.079]], "relaxed_in": "r²SCAN+U (U = 2.5 eV on Fe)", "starting_structure": "a calculated one from the Materials Project"}, "values": {"static_permittivity": null, "electronic_permittivity": null, "ionic_permittivity": null, "refractive_index": null, "principal_refractive_indices": null, "birefringence": null, "reflectance_below_the_gap": null, "electronic_polarisability_Å3_per_formula_unit": null, "static_permittivity_tensor": null, "electronic_permittivity_tensor": null, "born_charges_e": null, "infrared_active_frequencies_cm-1": null, "permittivity_that_each_adds": null, "other_optical_frequencies_cm-1": null, "highest_polar_longitudinal_frequency_cm-1": null}, "ground_state": {"method": "r²SCAN+U", "program": "dft", "energy_above_hull_meV_per_atom": 6, "magnetic_order": "ferrimagnetic"}, "notes_on_the_results": {"notes": ["No permittivity is given. In r²SCAN+U the gap is under 0.3 eV, so the crystal was relaxed again in PBEsol+U, with a U of 3.5 eV on Fe. These results are for that crystal, and the structure that is given is the one from which it began. The new cell is 0.5% smaller. In PBEsol+U the crystal has no gap, so it screens a steady field completely."]}, "run_times": {"this_property": ["PBEsol+U single point, 3 runs (42 atoms, spin-polarised): from 26 s (25 k-points) to 60 s (243 k-points) on 4 vCPUs, summing to 2.3 min.", "PBEsol+U search for the lowest filling of the orbitals (42 atoms, 9 k-points, spin-polarised, light settings): 6.6 min on 4 vCPUs (Intel Xeon Platinum 8488C).", "PBEsol+U relaxation (42 atoms, 100 k-points, spin-polarised, 5 steps): 72 s on 4 vCPUs (AMD EPYC 9R45).", "PBEsol+U single point with band energies, 2 runs (42 atoms, 243 k-points, spin-polarised): 1.7 min (bands at 60 k-points) and 1.8 min (bands at 3 k-points) on 4 vCPUs.", "Together these used 54 vCPU-minutes."]}}